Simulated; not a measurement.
{"formula": "Sr6N3ClF2", "space_group": "P-3m1", "property": "band gap", "method": {"name": "HSE06, without phonons or spin–orbit coupling, but for the values that name the coupling", "program": "dft", "known_error": "In our tests on 150 semiconductors to which it gave 1 to 4 eV, HSE06 missed the measured gap by 0.3 eV on average, and was up to about 1 eV too narrow in ionic ones."}, "structure": {"cell": {"a": 3.812, "c": 19.246}, "sites": [["Sr", "2c", 0, 0, 0.2445], ["Sr", "2d", "1/3", "2/3", 0.0705], ["Sr", "2d", "1/3", "2/3", 0.6144], ["N", "1a", 0, 0, 0], ["N", "2d", "1/3", "2/3", 0.3152], ["Cl", "1b", 0, 0, 0.5], ["F", "2d", "1/3", "2/3", 0.8424]], "relaxed_in": "r²SCAN", "starting_structure": "a calculated one, made by putting other elements into a structure from the Materials Project or the Crystallography Open Database and relaxing it with the learned potential PET-OMat"}, "values": {"band_gap_eV": 2.65, "gap_type": "indirect", "valence_top_at": "M", "conduction_bottom_at": "Γ", "least_direct_gap_eV": 2.78, "least_direct_gap_at": "Γ", "band_gap_with_spin_orbit_eV": 2.64}, "ground_state": {"method": "r²SCAN", "program": "dft", "energy_above_hull_meV_per_atom": 3, "band_gap_eV": 2.02, "magnetic_order": "none"}, "notes_on_the_results": {"notes": ["The gap with spin–orbit coupling is HSE06's, less the 0.01 eV that the coupling takes from the gap in r²SCAN on this structure."]}, "run_times": {"this_property": ["HSE06 single point with band energies (12 atoms, 36 k-points, bands at 3 k-points): 13 s on 16 vCPUs (AMD EPYC).", "r²SCAN+SOC single point with band energies (12 atoms, 36 k-points, with a search for the band edges over many further k-points): 16 s on 16 vCPUs (Intel Xeon).", "Together these used 7.7 vCPU-minutes.", "Of these, the runs added for a study of the band edges with spin–orbit coupling (methods run: r²SCAN+SOC) used 4.3 vCPU-minutes.", "A calculation may also rest on runs that weren't added for it."]}}